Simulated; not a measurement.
{"formula": "TaRhGe", "space_group": "F-43m", "property": "infrared spectrum", "method": {"name": "r²SCAN, from the harmonic vibrations at Γ and the Born charges", "program": "dft", "known_error": "In our tests of r²SCAN on 200 measured infrared and Raman lines of 41 crystals, half of the frequencies were within 1.6% and nine in ten within 7%, soft ones worst, but no intensity was compared with a measurement."}, "notes": ["By symmetry, the optical modes are 2T2, seen in both Raman and infrared spectra.", "Only a few kinds of bond are examined in naming a mode's motion, so it may also stretch others.", "The lines are at their harmonic, transverse frequencies. Stability away from Γ wasn't calculated. Intensities are areas, averaged over directions and for a mole of the formula as it's written. A relative one has the largest as 100. Only the main shares of the kinetic energy are given.", "The values leave out spin–orbit coupling.", "The remaining notes are on the crystal's structure and ground state.", "In an intermetallic compound, boride, carbide or silicide of a transition metal, the gap in r²SCAN can be too wide as well as too narrow."], "values": {"infrared_active_lines": 2, "strongest_line_cm-1": 240, "its_intensity_km_per_mol": 1115, "total_intensity_km_per_mol": 1236, "highest_polar_longitudinal_frequency_cm-1": 281, "lines": [{"frequency_cm-1": 182, "symmetry": "T2", "relative_intensity": 11, "raman_active": true, "kinetic_energy": "Ge 55%, Ta 40%"}, {"frequency_cm-1": 240, "symmetry": "T2", "relative_intensity": 100, "raman_active": true, "kinetic_energy": "Rh 66%, Ge 24%", "motion": "stretches Rh–Ge"}]}, "structure": {"cell": {"a": 5.935}, "sites": [["Ta", "4a", 0, 0, 0], ["Rh", "4c", 0.25, 0.25, 0.25], ["Ge", "4b", 0.5, 0.5, 0.5]], "relaxed_in": "r²SCAN", "starting_structure": "a calculated one from the Alexandria database"}, "ground_state": {"method": "r²SCAN", "program": "dft", "energy_above_hull_meV_per_atom": 0, "magnetic_order": "none"}, "notes_on_the_results": {"notes": ["The Born charges, as means over directions and each element's atoms, are 4.24 for Ta, −5.55 for Rh and 1.31 for Ge. A flat surface's strongest phonon polariton, at which the permittivity is −1, lies at 279 cm⁻¹."]}, "run_times": {"this_property": ["r²SCAN DFPT Γ-point phonons, permittivity and Born charges with their ground state (3 atoms, 7×7×7 k-mesh, further k-points of its own for the field's response): 30 s on 4 vCPUs (Intel Xeon)."]}}